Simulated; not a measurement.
{"formula": "AgGaSe2", "space_group": "I-42d", "property": "point defect", "of": {"defect": "Ga on Se's site"}, "method": {"name": "HSE06 supercell at one k-point, with the atoms held where r²SCAN left them after a search in PBEsol, and corrected for its size", "program": "VASP 6.6.1, with our DFT code for the band gap and the permittivities, and pydefect 0.10.1 for the correction", "known_error": "This sort of defect wasn't checked systematically, but donors' levels deeper than 0.1 eV were 0.3 eV from measured ones on average, and anion vacancies' 0.5 eV."}, "notes": ["VASP then ran HSE06 on six of the defect's structures and on the perfect cell, with the atoms held. Those are the states that were stable in r²SCAN or might become so, and the hybrid hasn't tested any other charge. The valence-band top is the perfect cell's highest level, moved by r²SCAN's step from its k-point to the true top, and the gap of 1.4 eV is HSE06's by our DFT code.", "The remaining notes are on the crystal's structure and ground state.", "r²SCAN puts Cu's and Ag's filled d levels too high, so such a compound's gap is typically 0.6 to 1.1 eV too narrow, and can close."], "caution": "Some of these results are doubtful; see the notes after them.", "structure": {"cell": {"a": 6.016, "c": 10.995}, "sites": [["Ag", "4a", 0, 0, 0], ["Ga", "4b", 0, 0, 0.5], ["Se", "8d", 0.2823, 0.25, 0.125]], "relaxed_in": "r²SCAN", "starting_structure": "a measured one from the Crystallography Open Database"}, "values": {"host_band_gap_eV": 1.4, "stable_charges": [3, 1, 0, -1], "further_charges_may_be_stable": true, "transition_levels": [{"charges": "+3/+1", "above_valence_band_eV": 0.19, "below_conduction_band_eV": 1.21}, {"charges": "+1/0", "above_valence_band_eV": 0.89, "below_conduction_band_eV": 0.51}, {"charges": "0/-1", "above_valence_band_eV": 1.23, "below_conduction_band_eV": 0.17}]}, "ground_state": {"method": "r²SCAN", "program": "our DFT code", "energy_above_hull_meV_per_atom": 0, "magnetic_order": "none"}, "notes_on_the_results": {"notes": ["Charges from +3 to −3 were calculated, in a supercell of 48 atoms whose images lie 11.0 Å apart. There, at one mean-value k-point, away from Γ, VASP relaxed 21 defect structures with PBEsol, and then, with r²SCAN, the best at each charge that the defect held. A relaxation stops, often at its first step in the second functional, once it is predicted to gain under 4 meV more in the first or 8 meV in the second, and that gain is counted. One that runs out of steps may have up to 50 meV left. The size correction (after Kumagai and Oba) uses a static permittivity of 10.6.", "As the Fermi level rises through the gap, the defect's charge goes from +3 to +1, then 0, then −1. (+3/+1) lies 0.19 eV above the valence-band top and 1.21 eV below the conduction-band bottom. It takes more than one electron at once (negative U), and there the charge +2 lies 0.23 eV higher. (+1/0) lies 0.89 eV above the valence-band top and 0.51 eV below the conduction-band bottom. (0/−1) lies 1.23 eV above the valence-band top and 0.17 eV below the conduction-band bottom.", "Counting from the valence-band top, the study from r²SCAN's energies, in the same gap, has (+3/+1) at 0.03 eV; (+1/0) at 0.81 eV; (0/−1) at 1.13 eV.", "At a charge of −1, it has 2 Ga at 2.39 Å and 2 Ag at 2.50 to 2.52 Å, where Se had 2 Ga at 2.42 Å and 2 Ag at 2.65 Å. At a charge of 0, with one unpaired electron and 43% of the atoms' spin on one Ga and one Ag, it has 2 Ga at 2.46 Å and 2 Ag at 2.56 to 2.80 Å, where Se had 2 Ga at 2.42 Å and 2 Ag at 2.65 Å. At a charge of +1, it has 2 Ga at 2.50 Å and 2 Ag at 2.72 to 2.88 Å, where Se had 2 Ga at 2.42 Å and 2 Ag at 2.65 Å. At a charge of +3, it has 2 Ag at 2.60 to 2.75 Å and 1 Se at 2.89 Å, where Se had 2 Ga at 2.42 Å and 2 Ag at 2.65 Å, and lies 1.5 Å off the site, and 2 Ga atoms have moved 0.7 to 0.9 Å away from the defect's site.", "That near the valence-band top, and at so high a charge, (+3/+1) may not lie in the gap at all, given the error of the correction for the cell's size.", "No charge more positive than +3 was calculated, though it may reach one, so a level may be missing. Only the nearest neighbours are listed, so longer bonds may be left out."]}, "run_times": {"this_property": ["Our DFT code, r²SCAN single point (8 atoms, 75 k-points): 5 s on 4 vCPUs (Intel Xeon 6975P-C).", "Our DFT code, HSE06 single point with band energies (8 atoms, 75 k-points, bands at 2 k-points): 47 s on 16 vCPUs (AMD EPYC).", "Our DFT code, r²SCAN single point with band energies (8 atoms, 5×5×5 k-mesh, bands at 4 k-points): 12 s on 4 vCPUs (AMD EPYC).", "Our DFT code, r²SCAN DFPT Γ-point phonons, permittivity and Born charges with their ground state (8 atoms, 5×5×5 k-mesh, 5×5×5 k-mesh for the density and further k-points of its own for the field's response): 45 s on 16 vCPUs (AMD EPYC).", "pydefect, finite-size charge corrections, 34 runs: 2 to 4 s each on 4 vCPUs, summing to 84 s.", "Its runs, timed or not, include those on the perfect crystal, and the semilocal search for the defect's structures."]}}